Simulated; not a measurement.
{"formula": "TaCoSi", "space_group": "Pnma", "property": "electric field gradients and quadrupole couplings", "method": {"name": "r²SCAN", "program": "dft", "known_error": "In our tests on 74 crystals, 83 quadrupole couplings of various elements lay typically 10% from the measured ones, and within 25% four times in five, though small ones can be far off."}, "notes": ["The gradients are for atoms at rest. Vzz is the tensor's principal value of largest size. A coupling is the size of eQVzz/h, for the isotope's tabulated quadrupole moment Q (Stone, IAEA, INDC(NDS)-0833, 2021).", "Spin–orbit coupling is left out, which can move the gradients at and beside Ta. In our tests it moved some heavy elements' by next to nothing, and Bi's in Bi₂Se₃ by over half."], "caution": "Some of these results are doubtful; see the notes after them.", "values": {"sites": {"Ta": {"Vzz_1e21_V_per_m2": -13.3, "asymmetry": 0.5, "isotope": "181Ta", "quadrupole_coupling_size_MHz": 1018, "highest_NQR_line_MHz": 212}, "Co": {"Vzz_1e21_V_per_m2": 2.36, "asymmetry": 0.19, "Vzz_axis": "at 76° to its shortest bond (to Si)", "isotope": "59Co", "quadrupole_coupling_size_MHz": 24.0, "highest_NQR_line_MHz": 5.12}, "Si": {"Vzz_1e21_V_per_m2": 1.28, "asymmetry": 0.59}}}, "structure": {"cell": {"a": 6.179, "b": 3.631, "c": 6.972}, "sites": [["Ta", "4c", 0.0193, 0.25, 0.1799], ["Co", "4c", 0.1404, 0.25, 0.564], ["Si", "4c", 0.2756, 0.25, 0.883]], "relaxed_in": "r²SCAN", "starting_structure": "a calculated one from the Materials Project"}, "ground_state": {"method": "r²SCAN", "program": "dft", "energy_above_hull_meV_per_atom": 0, "magnetic_order": "none"}, "notes_on_the_results": {"notes": ["By Löwdin's projections, Co's d orbitals hold 7.98 electrons, and dxy + dx²−y² − (dxz + dyz)/2 − dz² is +0.06, with z along the axis of Vzz. These counts move charge from anions to cations, so they compare only between sites with like neighbours, and to about 0.03 electron. A positive imbalance makes Vzz more positive, but uneven p orbitals, which aren't counted, often outweigh it.", "At Ta and Si, a coarser mesh of k-points may change the gradient by up to a quarter, or by 0.04 × 10²¹ V/m² where it is small."]}, "run_times": {"this_property": ["r²SCAN single point with electric field gradients, 2 runs (12 atoms): 7 s (588 k-points) and 14 s (1,232 k-points) on 16 vCPUs (AMD EPYC).", "r²SCAN single point (12 atoms, 588 k-points): 10 s on 16 vCPUs (AMD EPYC).", "Together these used 8.3 vCPU-minutes."]}}